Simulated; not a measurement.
{"formula": "Sr2NiIrGa4", "space_group": "Amm2", "property": "Mössbauer parameters", "of": {"nucleus": "193Ir"}, "method": {"name": "r²SCAN", "program": "dft", "known_error": "These runs use's own PAW data, which differ from the ground state's."}, "notes": ["Spin–orbit coupling is left out, which can move the gradients at and beside Ir. In our tests it moved some heavy elements' by next to nothing, and Bi's in Bi₂Se₃ by over half."], "structure": {"cell": {"a": 7.201, "b": 4.097, "c": 11.262}, "sites": [["Sr", "2a", 0, 0, 0], ["Sr", "2b", 0.5, 0, 0.1023], ["Ni", "2a", 0, 0, 0.2677], ["Ir", "2b", 0.5, 0, 0.831], ["Ga", "4c", 0.1825, 0, 0.7249], ["Ga", "4c", 0.2989, 0, 0.3707]], "relaxed_in": "r²SCAN", "starting_structure": "a calculated one from the Open Quantum Materials Database"}, "values": {"sites": {"Ir": {"isomer_shift_mm_per_s": 0.68, "quadrupole_splitting_mm_per_s": 2.97, "Vzz_1e21_V_per_m2": 19.0, "asymmetry": 0.27, "Vzz_axis": "along c"}}}, "ground_state": {"method": "r²SCAN", "program": "dft", "energy_above_hull_meV_per_atom": 31, "magnetic_order": "none"}, "notes_on_the_results": {"notes": ["The parameters are for atoms at rest. Velocities are for the γ ray of 73 keV. The splitting has the sign of eQVzz, for the ground level's tabulated quadrupole moment Q of +751 mb (Stone, IAEA, INDC(NDS)-0833, 2021).", "By Löwdin's projections in the DFT code, Ir's d orbitals hold 8.17 electrons, and dxy + dx²−y² − (dxz + dyz)/2 − dz² is −0.14, with z along the axis of Vzz. These counts move charge from anions to cations, so they compare only between sites with like neighbours, and to about 0.03 electron. A positive imbalance makes Vzz more positive, but uneven p orbitals, which aren't counted, often outweigh it.", "The isomer shift is against Ir metal, from the density at the nucleus by a straight line that is fitted to the measured shifts of 7 sites. So few sites make the known error itself unsure, and five of them are complex ions, which we calculated in salts of our own choice."]}, "run_times": {"this_property": ["r²SCAN single point with electric field gradients (8 atoms, 2,400 k-points): 97 s on 4 vCPUs (Intel Xeon).", "r²SCAN single point with electric field gradients on a coarser k-mesh as a check (8 atoms, 1,152 k-points): 6.7 min on 4 vCPUs (Intel Xeon).", "r²SCAN single point (8 atoms, 540 k-points): 45 s on 4 vCPUs (AMD EPYC).", "Together these used 36 vCPU-minutes."]}}